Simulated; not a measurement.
{"film": "TiN", "face": "TiN(100)", "precursor": "Ti(C6H6)2", "co_reactants": ["N2H4"], "abbreviations": {"C6H6": "benzene, C6H6"}, "about": "A calculated cycle of thermal atomic layer deposition (ALD), in growth on one face of the film itself, so it says nothing of nucleation on another material. Its values are calculated, and use a measurement only where they say so. The precursor and the process may never have been tried, and volatility wasn't calculated. * marks an adsorbed species, (g) a gas and (s) a solid. Formulas show which atoms are joined, and no multiple bonds.", "caveat": "In rev-vdW-DF2's tests of this slab with Cl, CO and an adatom, a finer k-mesh than the energies' moved an energy of adsorption by up to 0.03 eV (1.4%), a wider cell (where the site was the same) by 0.010 eV (0.5%), and more held layers by 0.12 eV (6.2%), where the percentages are of those energies' mean size. Its low work function can bring the program's warning of density in the vacuum, but 7.5 Å more vacuum moved the energies of NH₃, NH₂ and Br by under 0.001 eV (0.1% of their binding). Vibrations are taken on a rigid slab, so by the reduced mass the stretch of a bond to one of its N, other than H's, can be a quarter or more too low.", "series": ["Thermal ALD on TiN(100) with N2H4, in which the metal's precursor changes", "Thermal ALD on TiN(100) from Ti(C6H6)2, in which the co-reactant changes", "Thermal ALD from Ti(C6H6)2 and N2H4, in which the film or its face changes"], "conditions": "Ti(C6H6)2 at 10 Pa for 2 s, then N2H4 at 100 Pa for 10 s, each followed by 5 s in vacuum.", "method": {"slab": "The slab was cut from the crystal at rev-vdW-DF2's lattice (a = 4.230 Å), and is 6.4 Å thick, with its lowest 50% of atoms held and N and Ti outermost. In rev-vdW-DF2 it had the lowest surface energy of 6 endings with the film's own formula, of 6 low-index faces that aren't polar, each in its smallest cell.", "dft": "Plane-wave PAW DFT in our DFT code. Each adsorbed fragment and each step was calculated alone on a slab about 11 to 14 Å wide. Learned potentials proposed poses and paths, and rev-vdW-DF2 gave the structures and the adsorbates' harmonic vibrations. r²SCAN+rVV10, optB88-vdW and RPBE are single points on those. optB88-vdW is close kin to rev-vdW-DF2, so their agreement shows little. RPBE has no dispersion, and can leave a molecule unbound on those structures, which acts as a false barrier to its landing, so its kinetics means little for bulky precursors.", "network": "The steps were listed by rule: the loss of each ligand, the scissions of small fragments, chosen transfers of H and of ligands, and the ways to volatile products. A step outside that list may be faster. A metal complex or silane that any of our cycles doses is taken only in the pose in which it lands, even where a step makes it on the face. Some have a form that is lower by 0.2 to about 2 eV, so such a step can be far too slow. A larger ligand breaks down only by the one or two routes that a rough search with the learned potential PET-MAD found easiest, and takes H in one order. That choice matters: for one Ru precursor, adding other cycles' carbon fragments cut the growth 7 to 600 times, and the precursor's own deposition thousands of times. On a nitride the metal can also take one NH3, or a fragment of it, which may have fewer H as ligands leave. It keeps that while its other ligands leave in one assumed order. The metal and its N then join a nitride as at a kink, bare or with one adsorbed O, or in the further run with one halogen, and nitrides can grow in every run. No N bridges two adsorbed metal atoms, and the slab's own N can be bonded to, but leaves only by way of the solid. An amine or a hydrazine gives the metal N only by breaking on the face. For crowding, species with only N, H and the metal count as a co-reactant's, whichever reactant brought their N.", "rates": "Harmonic transition-state theory, on the adsorbates' own modes less a saddle's lowest, with those under 50 cm⁻¹ raised to that, and ideal gases with their full entropy. There's no tunnelling, and equivalent paths count once. Diffusion and a molecule's landing in its adsorbed state are assumed to have no barrier. An atom joins or leaves a solid, with no barrier, as a bare adatom. On a flat face a lone one usually lies well above the solid, so the last ligand may leave more easily at a real step or island. A metal atom can also do so with one of the face's O, as at a kink, and in a further run with one halogen. Either can give etching, which may or may not be real. Where DFT's layers of a compound film's own elements, or of Al or Zn, gather into islands, atoms also pass straight between those and the solids, which can speed etching as well as growth, though a step's values are a lone adatom's. Other atoms first have to leave theirs.", "simulation": "Our own mean-field rate equations, with 15 sites a nm² and nothing fitted to measurements, ran from the clean face for up to 100 cycles. Residues can go on building up for thousands, so even a growth that isn't marked as still changing may later fall, or stop. By-products never return, one with a metal, Si or B but no C or H leaves no faster than its vapour pressure in that functional allows (where it isn't also a reactant, and the calculated solids and 100 Pa of O2 can make it up; RPBE's is often many powers of ten above the others', and can give false etching), and the face keeps its structure. In a cycle, residues stay on top and block the face, and a solid that their chemical potentials favour is only noted. The precursor was also run by itself, on the steps that all its cycles on this face share, and once more with its metal's carbides, nitrides, oxides and phosphides free to grow and one atomic layer of the film within reach. Any carbon of its own can also become graphite, with no barrier, in a third such run, and in no other. In those three its own O, and its N except on a nitride, are crowded as its other fragments are. No other solid has a surface of its own, so the model can miss the growth of an oxide that ends a real window. The cycles ended sooner only where they repeated exactly, or were very slow to integrate. Any others are marked as still changing if their deposit varied by over 5% plus 0.005 atoms a nm² in the last 30, unless they swing. A swing's mean can depend on the time steps. The metal and each calculated compound of the film's two elements can grow, with no barrier to nucleation or to mixing, though a bare metal atom reaches a compound only through its pure solid, and one atomic layer of the earlier film can react in each cycle, or in the whole of a reactant's run by itself. Many windows rest on that depth. Bare foreign adatoms that are under 1e-20 a site name no solid, unless the face also holds islands of them, or bare carbon chains.", "crowding": "A fragment's binding weakens as in DFT's layers of it, or of one with the same two or more atoms other than H, and steeply beyond the densest, which a small cell can make too sharp for a large ligand. Any other, and NH3, is raised by the layer's spreading pressure times its van der Waals footprint, and if it's volatile by at most its binding. Any attraction in DFT's layers is left out, unless single atoms gather into islands. A gas with a calculated vapour pressure counts as volatile above 1e-4 Pa, a sharp switch that can itself start or stop the growth. Only this cycle's own layers lend their curves, so another cycle on this face may crowd the same fragment differently. A molecule that may lie on top of the layer takes almost no room, so one that evaporates slowly can pile up past a layer. A metal complex's saddle is raised as its reactants are, and any other by the mean of its two sides. There are no hydrogen bonds between unlike species, so NH3 and H2O are hindered too much. In 5678 of our rev-vdW-DF2 calculations of a fragment or a saddle in a layer of another, made after this rule was chosen, the mean rise was 0.52 eV, and 0.80 eV by this rule, whose mean error was 0.50 eV (77% of the rises' mean size). 40% of those layers were of O, CO, Cl or F, and 75% on pure metals. A full layer can jam, since a step's products need their whole size in it, which can give a false lack of growth. Growth can be very sensitive to those sizes: making one residue 7% smaller cut one cycle's a hundredfold, and giving fragments that differ only in H their own sizes, in place of one, moved some onsets by over 200 K, in several functionals alike. The model also assumes that H crowds only H, that bare metal atoms crowd only each other, that a co-reactant's own O, N, halogen, Si, B, Al or Zn species crowd only each other (but for O beside a halide or oxide precursor), and that all the rest crowd each other. In DFT's layers those groups do crowd each other. The assumption stands in for a real layer's defects and for reactions on top of it, so the groups' amounts can add up to more than a real face holds. One further run has a single group. Where a layer was calculated in two cells, and its lone fragment binds more strongly in the wider one than in the narrower, that gain is left out, as is any smaller repulsion."}, "checks_against_measurements": ["This model missed our pass mark against published processes (70% of each outcome right, and temperatures within 50 K, better than guessing their median and 75% in order). So did an earlier version, whose cases guided its changes. It ran at its own doses, on flat faces, and is fitted to no case, but wasn't built blind to any. Growth counted, self-limited or not, at any temperature that the paper tried, unless one foreign solid stayed favoured. The figures are rev-vdW-DF2's. Its new cases are too few for a pass. Of 6 processes that grew the metal, it grew it in 3, but all of those are just old cases with one more dose. In 6 that grew an oxide or a nitride, it grew no metal, but nothing else either. For 7 precursors, its temperatures of decomposition were a mean 219 K from the published ones (42% of the absolute temperature; +162 K with its sign), or 120 K (23%; +40 K) if their carbon can become graphite, against 85 K for guessing their median. Many of the published ones are only upper bounds, and one is disputed. On the old cases, which are no test of the changes, it grew the metal in 19 of the 24 that did (RPBE in 4, and rev-vdW-DF2 in 2 if every adsorbate crowds every other), and wrongly in 3 of the 11 that didn't. It was off by 78 K (16%; +58 K) in 18 lowest reported temperatures of growth, against 47 K for guessing, and by 267 K (50%; +255 K) in 8 of decomposition, or 126 K (24%; +37 K) with graphite, against 86 K. Temperatures outside 50 to 650 °C count as those ends, and without graphite 9 of the 15 precursors didn't decompose below 650 °C. Most of the processes that grew the metal burn the ligands of Ru, Rh or Ir, and none confirms the model's growth from a chloride, or of a silicide or an aluminide.", "The model also missed our pass mark on published processes for Co, Cu, Ni, Pt, W and four nitrides, with no silicide or aluminide among them. They were listed beforehand, but the model was then changed after runs on closely related cycles, and a few weren't calculated. In rev-vdW-DF2 it grew the metal in 13 of 15 that did (7 if every adsorbate crowds every other, and 4 in RPBE), though two of those were only a Cu precursor's own decomposition. The count stayed at 13 until more of nitrogen's steps were added, which made it 14, but that came after these results had been seen, so the gain is no test. It grew the metal in just 2 of 12 more that had been set aside as poorer tests. It grew a conducting nitride in 2 of 10 that did, and only from 450 °C. Of 28 that gave an oxide, another nitride or nothing, it wrongly grew the conductor in 11 (4 with that crowding), and nothing in 14. With O₂ or O₃ as the only co-reactant, all 12 processes of Co, Cu, Ni and W really gave oxides, but it gave the metal in 7. It was off by a mean 122 K (23% of the absolute temperature; +89 K with its sign) in 11 lowest reported temperatures of growth, most of all on the nitrides, against 79 K for guessing their median. In 11 temperatures of decomposition, many only bounds and none on Cu or Ni, it was off by 264 K (51%; +264 K), or 135 K (26%; +84 K) with graphite, against 66 K. Those figures count as 650 °C the 2 that didn't grow below that, and the 7 that didn't decompose (1 with graphite).", "Against the tabulated enthalpies of 26 whole reactions of 12 precursors (halides, carbonyls and RuO₄), for each molecule of precursor, the mean absolute error was 1.57 eV (47% of the mean size) in rev-vdW-DF2, 1.59 (47%) in r²SCAN+rVV10, 1.94 (57%) in optB88-vdW and 1.76 (52%) in RPBE. Every one was too far uphill in every method, so the methods' spread doesn't show this error. VASP repeated three of them in all but RPBE, and was a further 0.05 to 0.36 eV uphill (2% to 13% of the error). In rev-vdW-DF2, 93 differences between them of over 0.3 eV (5.1 on average) were 15% off, and 95% had the right sign. So rev-vdW-DF2 missed our pass mark (0.5 eV and 15%). For 3 that burn two precursors' ligands, the mean absolute error was 5.53 eV (8.9% of the mean size) in rev-vdW-DF2, 4.46 (7.1%) in r²SCAN+rVV10, 5.67 (9.1%) in optB88-vdW and 4.88 (7.8%) in RPBE. So rev-vdW-DF2 missed our pass mark (the same).", "Against 15 barriers of small molecules on Ru, Rh, Ir and NiAl, derived from measurements (three are those of functionals that match molecular beams, one of them RPBE), the mean absolute error was 0.41 eV (46% of the mean size) in rev-vdW-DF2, 0.50 (55%) in r²SCAN+rVV10, 0.35 (39%) in optB88-vdW and 0.16 (18%) in RPBE. On average rev-vdW-DF2 put the 7 from the gas 0.56 eV (77%) too low, the 5 splittings on the surface 0.29 eV (31%) too low and the 3 recombinations 0.28 eV (22%) too high. In rev-vdW-DF2, 29 differences between them of over 0.2 eV (0.87 on average) were 58% off, and 86% had the right sign. So rev-vdW-DF2 missed our pass mark (0.2 eV and 25%, with differences under 50% off and 85% right in sign). RPBE met it. Trends between faces are barely tested. No measured case had a halogen, a precursor or a large ligand, or was on Mo or a silicide.", "Against 9 binding energies of H, O and small molecules on Ru, Rh and Ir, derived from measurements, the mean absolute error was 0.33 eV (29% of the mean size) in rev-vdW-DF2, 0.49 (43%) in r²SCAN+rVV10, 0.33 (29%) in optB88-vdW and 0.29 (25%) in RPBE. In rev-vdW-DF2, all of them were too strong. RPBE's error is mostly that of NH₃ and two alkanes, which it binds too weakly or not at all. In rev-vdW-DF2, 7 differences between them of over 0.2 eV (0.61 on average) were 25% off, and 100% had the right sign. So rev-vdW-DF2 missed our pass mark (0.2 eV and 25%, with differences under 50% off and 85% right in sign). Trends between faces are barely tested. No measured case had a halogen, a precursor or a large ligand, or was on Mo or a compound."], "this_network": {"fragments": 66, "steps": {"with a saddle": 92, "with no saddle on their lowest proposed path": 1, "with an estimated top": 3}, "layers": 13}, "how_steps_are_given": "Each functional's list is the reaction energy and the barrier (electronic, in eV), and log10 of the rate constant per second at 200, 300 and 400 °C. All are for the bare face, and count from reactants that lie apart, so crowding changes them. A rate is the constant times each reactant's coverage, and a landing's is for one site at its dose's pressure. The bonds and the prefactor are rev-vdW-DF2's, and the prefactor goes with the electronic barrier at 300 °C. The lists of fastest steps rank only scissions, chosen transfers and desorption, and not additions or most other reverse steps, which may be faster.", "cycle": {"simulation": "rev-vdW-DF2's at 375 °C", "outcome": "self-limited growth", "its last cycle's balance for each Ti atom, to two figures, without traces but with side reactions, which an endless supply of gas can make huge": "Ti(C6H6)2(g) + 7.7e+06 N2H4(g) → TiN(s) + 2 C6H6(g) + 12000 NHNH(g) + 1.2 H2(g) + 2.6e+06 N2(g) + 1e+07 NH3(g)", "route": "One closed route along that cycle's net flows, for one unit of TiN. Others run beside it, so its net reaction needn't be the balance.", "net": {"reaction": "Ti(C6H6)2(g) + 3/2 N2H4(g) → TiN(s) + 2 C6H6(g) + 2 NH3(g)", "electronic energy, and free energy at 200, 300 and 400 °C with each gas at 1 bar, in eV": {"rev-vdW-DF2": [-5.7, -6.71, -6.9, -7.09], "r²SCAN+rVV10": [-5.92, -6.93, -7.12, -7.31], "optB88-vdW": [-5.88, -6.88, -7.07, -7.26], "RPBE": [-5.7, -6.71, -6.9, -7.09]}, "agreement": "The functionals agree on the sign at 300 °C, where they differ by up to 0.22 eV, or 3% of its mean size."}, "doses": [{"dose": "Ti(C6H6)2", "sum": "Ti(C6H6)2(g) + Ti(cyclo[CCHCHCHCHCH])* → Ti(cyclo[CCHCHCHCHCH])(C6H6)* + Ti* + C6H6(g)", "steps": [{"step": "Ti(C6H6)2(g) → Ti(C6H6)2*", "rev-vdW-DF2": [-0.93, 0.0, 3.8, 3.7, 3.7], "r²SCAN+rVV10": [-1.15, 0.0, 3.8, 3.7, 3.7], "optB88-vdW": [-1.09, 0.0, 3.8, 3.7, 3.7], "RPBE": [0.44, 0.44, -5.4, -4.4, -3.6]}, {"step": "Ti(C6H6)2* → Ti(cyclo[CCHCHCHCHCH])(C6H6)* + H*", "rev-vdW-DF2": [0.05, 1.03, 2.9, 4.6, 5.8], "r²SCAN+rVV10": [-0.14, 0.95, 3.7, 5.3, 6.4], "optB88-vdW": [-0.15, 0.99, 3.4, 5.0, 6.1], "RPBE": [0.66, 1.0, 3.2, 4.8, 6.0], "bonds_at_the_saddle": "C–H 1.52 Å", "log10_prefactor": 13.6}, {"step": "Ti(cyclo[CCHCHCHCHCH])* → Ti* + cyclo[CCHCHCHCHCH]*", "note": "Its lowest proposed path had no saddle. Any further barrier is the height of a pose on that path over the lowest one.", "rev-vdW-DF2": [1.75, 1.75, -5.4, -2.0, 0.4], "r²SCAN+rVV10": [1.94, 1.94, -7.4, -3.7, -1.0], "optB88-vdW": [1.65, 1.65, -4.3, -1.1, 1.2], "RPBE": [1.5, 1.5, -2.7, 0.2, 2.3], "log10_prefactor": 13.4}, {"step": "cyclo[CCHCHCHCHCH]* + H* → C6H6*", "rev-vdW-DF2": [-1.14, 0.39, 8.0, 8.8, 9.3], "r²SCAN+rVV10": [-0.93, 0.63, 5.4, 6.7, 7.5], "optB88-vdW": [-1.07, 0.56, 6.2, 7.3, 8.1], "RPBE": [-0.77, 0.53, 6.5, 7.5, 8.3], "bonds_at_the_saddle": "C–H 1.54 Å", "log10_prefactor": 12.2}, {"step": "C6H6* → C6H6(g)", "rev-vdW-DF2": [0.64, 0.64, 9.1, 10.1, 10.8], "r²SCAN+rVV10": [0.78, 0.78, 7.6, 8.9, 9.7], "optB88-vdW": [0.77, 0.77, 7.7, 8.9, 9.8], "RPBE": [-0.36, 0.0, 13.0, 13.1, 13.1], "log10_prefactor": 15.7}]}, {"dose": "N2H4", "sum": "Ti(cyclo[CCHCHCHCHCH])(C6H6)* + Ti* + 3/2 N2H4(g) → TiN(s) + Ti(cyclo[CCHCHCHCHCH])* + C6H6(g) + 2 NH3(g)", "steps": [{"step": "Ti(cyclo[CCHCHCHCHCH])(C6H6)* → Ti(C6H6)* + cyclo[CCHCHCHCHCH]*", "rev-vdW-DF2": [1.29, 1.35, -1.4, 1.1, 2.9], "r²SCAN+rVV10": [1.3, 1.32, -1.1, 1.4, 3.1], "optB88-vdW": [1.27, 1.31, -1.0, 1.5, 3.2], "RPBE": [0.44, 0.74, 5.1, 6.5, 7.5], "bonds_at_the_saddle": "Ti–C 4.32 Å", "log10_prefactor": 13.0}, {"step": "Ti(C6H6)* → Ti(cyclo[CCHCHCHCHCH])* + H*", "rev-vdW-DF2": [1.08, 1.53, -2.6, 0.1, 1.9], "r²SCAN+rVV10": [0.92, 1.53, -2.6, 0.1, 1.9], "optB88-vdW": [1.01, 1.62, -3.5, -0.7, 1.3], "RPBE": [1.17, 1.75, -4.9, -1.9, 0.3], "bonds_at_the_saddle": "C–H 1.68 Å", "log10_prefactor": 13.5}, {"step": "cyclo[CCHCHCHCHCH]* + H* → C6H6*", "values": "as above"}, {"step": "C6H6* → C6H6(g)", "values": "as above"}, {"step": "N2H4(g) → N2H4*", "times": "3/2", "rev-vdW-DF2": [-1.09, 0.0, 5.2, 5.1, 5.1], "r²SCAN+rVV10": [-1.19, 0.0, 5.2, 5.1, 5.1], "optB88-vdW": [-1.13, 0.0, 5.2, 5.1, 5.1], "RPBE": [-0.27, 0.0, 3.2, 2.9, 2.8]}, {"step": "N2H4* → 2 NH2*", "times": "3/2", "rev-vdW-DF2": [-1.46, 0.41, 9.9, 10.5, 10.9], "r²SCAN+rVV10": [-1.8, 0.47, 9.2, 10.0, 10.5], "optB88-vdW": [-1.63, 0.35, 10.5, 11.0, 11.4], "RPBE": [-1.76, 0.4, 10.0, 10.6, 11.0], "bonds_at_the_saddle": "N–N 1.79 Å", "log10_prefactor": 14.1}, {"step": "2 NH2* → NH3* + NH*", "rev-vdW-DF2": [0.42, 0.42, 8.0, 8.9, 9.6], "r²SCAN+rVV10": [0.51, 0.51, 7.0, 8.1, 8.9], "optB88-vdW": [0.43, 0.43, 7.8, 8.8, 9.5], "RPBE": [0.42, 0.46, 7.8, 8.5, 9.0], "bonds_at_the_saddle": "N–H 1.29 Å, N–H 1.34 Å", "log10_prefactor": 12.6}, {"step": "NH2* + NH* → NH3* + N*", "rev-vdW-DF2": [0.68, 0.83, 3.1, 4.5, 5.5], "r²SCAN+rVV10": [0.97, 1.08, 0.4, 2.3, 3.6], "optB88-vdW": [0.91, 1.07, 0.5, 2.4, 3.7], "RPBE": [1.06, 1.3, -1.9, 0.4, 2.0], "bonds_at_the_saddle": "N–H 1.23 Å, N–H 1.40 Å", "log10_prefactor": 11.8}, {"step": "NH3* → NH3(g)", "times": "2", "rev-vdW-DF2": [0.86, 0.86, 7.0, 8.4, 9.3], "r²SCAN+rVV10": [0.93, 0.93, 6.2, 7.7, 8.8], "optB88-vdW": [0.89, 0.89, 6.7, 8.1, 9.1], "RPBE": [0.37, 0.37, 12.2, 12.7, 13.0], "log10_prefactor": 15.9}, {"step": "Ti* → Ti(s)", "reaction_energy_eV": {"rev-vdW-DF2": -2.1, "r²SCAN+rVV10": -2.35, "optB88-vdW": -2.06, "RPBE": -2.4}}, {"step": "Ti(s) + N* → TiN(s)", "reaction_energy_eV": {"rev-vdW-DF2": -4.82, "r²SCAN+rVV10": -5.01, "optB88-vdW": -4.89, "RPBE": -4.43}}]}]}, "competing_reactions": {"fastest_steps_of_each_reactant_and_ligand": {"Ti(C6H6)2*": [{"step": "Ti(C6H6)2* → Ti(C6H6)2(g)", "rev-vdW-DF2": [0.93, 0.93, 7.5, 9.1, 10.2], "r²SCAN+rVV10": [1.15, 1.15, 5.2, 7.2, 8.6], "optB88-vdW": [1.09, 1.09, 5.9, 7.7, 9.0], "RPBE": [-0.44, 0.0, 13.0, 13.1, 13.1], "log10_prefactor": 17.3}, {"step": "Ti(C6H6)2* → Ti(cyclo[CCHCHCHCHCH])(C6H6)* + H*", "values": "as above"}, {"step": "Ti(C6H6)2* → Ti(C6H6)* + C6H6*", "note": "Its top isn't a converged saddle, but is held where a learned potential's was.", "rev-vdW-DF2": [0.2, -7.4, -3.7, -1.1], "r²SCAN+rVV10": [0.23, 1.98, -7.0, -3.3, -0.7], "optB88-vdW": [0.05, 1.89, -6.1, -2.6, -0.1], "RPBE": [0.34, 1.82, -5.3, -2.0, 0.4], "log10_prefactor": 14.1}], "N2H4*": [{"step": "N2H4* → 2 NH2*", "values": "as above"}, {"step": "N2H4* → N2H4(g)", "rev-vdW-DF2": [1.09, 1.09, 6.3, 8.1, 9.3], "r²SCAN+rVV10": [1.19, 1.19, 5.2, 7.2, 8.6], "optB88-vdW": [1.13, 1.13, 5.8, 7.7, 9.0], "RPBE": [0.27, 0.27, 13.0, 13.1, 13.1], "log10_prefactor": 17.7}, {"step": "N2H4* → NH2NH* + H*", "rev-vdW-DF2": [0.39, 0.71, 6.4, 7.4, 8.2], "r²SCAN+rVV10": [0.16, 0.67, 6.7, 7.7, 8.4], "optB88-vdW": [0.26, 0.73, 6.1, 7.2, 8.0], "RPBE": [0.3, 0.76, 5.8, 7.0, 7.8], "bonds_at_the_saddle": "N–H 1.45 Å", "log10_prefactor": 13.6}], "C6H6*": [{"step": "C6H6* → C6H6(g)", "values": "as above"}, {"step": "C6H6* → cyclo[CCHCHCHCHCH]* + H*", "rev-vdW-DF2": [1.14, 1.53, -2.5, 0.1, 1.9], "r²SCAN+rVV10": [0.93, 1.57, -2.9, -0.2, 1.7], "optB88-vdW": [1.07, 1.63, -3.5, -0.8, 1.2], "RPBE": [0.77, 1.31, -0.1, 2.1, 3.6], "bonds_at_the_saddle": "C–H 1.54 Å", "log10_prefactor": 13.6}]}, "the_precursor_alone": {"about": "One dose and purge of the precursor on the clean face at 400 °C, in rev-vdW-DF2's simulation.", "gases_given_off_less_taken_up_per_nm2": {"Ti(C6H6)2(g)": -0.64, "H2(g)": 0.31, "C6H6(g)": 0.04}, "left_on_each_nm2": {"Ti(cyclo[CCHCHCHCHCH])(C6H6)*": 0.62}, "one_of_its_routes": "Ti(C6H6)2(g) → Ti(cyclo[CCHCHCHCHCH])(C6H6)* + 1/2 H2(g)", "steps": [{"step": "Ti(C6H6)2(g) → Ti(C6H6)2*", "values": "as above"}, {"step": "Ti(C6H6)2* → Ti(cyclo[CCHCHCHCHCH])(C6H6)* + H*", "values": "as above"}, {"step": "2 H* → H2*", "times": "1/2", "rev-vdW-DF2": [-0.61, 0.27, 9.3, 9.9, 10.3], "r²SCAN+rVV10": [-0.36, 0.49, 7.0, 8.0, 8.7], "optB88-vdW": [-0.51, 0.43, 7.6, 8.5, 9.1], "RPBE": [-0.54, 0.39, 8.1, 8.9, 9.4], "bonds_at_the_saddle": "H–H 1.19 Å", "log10_prefactor": 12.3}, {"step": "H2* → H2(g)", "times": "1/2", "rev-vdW-DF2": [0.12, 0.12, 13.0, 13.1, 13.1], "r²SCAN+rVV10": [0.17, 0.17, 12.6, 12.7, 12.8], "optB88-vdW": [0.13, 0.13, 13.0, 13.1, 13.1], "RPBE": [-0.07, 0.0, 13.0, 13.1, 13.1], "log10_prefactor": 14.1}]}, "by_thermodynamics": {"about": "Each reactant's most favourable overall reaction by itself or with the film, whatever its rate, among the calculated solids and this network's gases, by rev-vdW-DF2's free energy at 300 °C.", "Ti(C6H6)2": {"reaction": "Ti(C6H6)2(g) → TiC(s) + 8 C(s) + 3 CH4(g)", "electronic energy, and free energy at 200, 300 and 400 °C with each gas at 1 bar, in eV": {"rev-vdW-DF2": [-5.61, -6.75, -6.97, -7.17], "r²SCAN+rVV10": [-5.92, -7.07, -7.28, -7.48], "optB88-vdW": [-5.72, -6.87, -7.08, -7.28], "RPBE": [-4.52, -5.66, -5.88, -6.07]}, "agreement": "The functionals agree on the sign at 300 °C, where they differ by up to 1.40 eV, or 21% of its mean size."}, "N2H4": {"reaction": "N2H4(g) → 2 H2(g) + N2(g)", "electronic energy, and free energy at 200, 300 and 400 °C with each gas at 1 bar, in eV": {"rev-vdW-DF2": [-0.21, -1.88, -2.13, -2.38], "r²SCAN+rVV10": [-0.06, -1.73, -1.98, -2.23], "optB88-vdW": [-0.34, -2.0, -2.25, -2.51], "RPBE": [-0.4, -2.07, -2.32, -2.57]}, "agreement": "The functionals agree on the sign at 300 °C, where they differ by up to 0.34 eV, or 16% of its mean size."}}, "decomposition_in_the_gas": {"method": "Single points in Gaussian bases in our DFT code, on PBE0-D3(BJ) structures, for the single steps that a search with the learned potential OrbMol-v2 found likeliest. Saddles have transition-state theory's rates, and bonds that break without one a ceiling, from rejoining at every collision. The rates are for 10 Pa of the vapour in 100 Pa of N2, and are forward ones alone, so less is lost where the products rejoin. Surfaces, chains and routes of several steps aren't counted, and can be far faster. Against 5 measured rates of silanes' and aluminium alkyls' eliminations at high pressure, the rates were off by a mean factor of 18.1 in ωB97M-V, 19.8 in PBE0-D3(BJ) and 86.0 in r²SCAN-D4. As free-energy barriers, in ωB97M-V, 8 differences between them of over 0.2 eV (0.68 on average) were 29% off, and 100% had the right sign. So ωB97M-V missed our pass mark (tenfold, with differences under 50% off and 85% right in sign). No transition metal's rate was checked, nor the slowing at low pressure. These rates aren't in the simulation.", "Ti(C6H6)2": {"fastest_at_400_°C": "Ti(C6H6)2 → Ti(C6H6) + C6H6", "doubts": ["Some of these results are doubtful; see the notes after them."], "log10 of a ceiling on the calculated channels' forward rate per second at 200, 300 and 400 °C": {"ωB97M-V": [-10.7, -5.3, -1.5], "PBE0-D3(BJ)": [-13.1, -7.3, -3.2], "r²SCAN-D4": [-14.2, -8.2, -4.0], "ωB97M(2)": [-18.5, -11.7, -7.0], "CCSD(T)": [-18.9, -12.1, -7.3]}, "notes_on_the_results": {"doubts": ["The fastest channel, Ti(C6H6)2 → Ti(C6H6) + C6H6, needs a change of spin, so its real rate may be lower by many powers of ten.", "ωB97M-V's energy of Ti(C6H6)2 → Ti(C6H6) + C6H6 is 75 kJ/mol below CCSD(T)'s 360 (both electronic), so the main value is unsure.", "The energy of Ti(C6H6)2 → Ti(C6H6) + C6H6 by ωB97M(2) lies 39 kJ/mol outside the other functionals' 286 to 318 (all electronic). Either side may be wrong."]}}, "N2H4": {"fastest_at_400_°C": "N2H4 → 2 NH2", "doubts": ["The total lacks N2H4 → NHNH + H2, which has no rate but may be faster."], "log10 of a ceiling on the calculated channels' forward rate per second at 200, 300 and 400 °C": {"ωB97M-V": [-16.7, -11.6, -8.0], "PBE0-D3(BJ)": [-16.1, -11.1, -7.6], "r²SCAN-D4": [-13.5, -9.0, -5.9], "ωB97M(2)": [-16.8, -11.7, -8.1], "CCSD(T)": [-15.6, -10.7, -7.3]}}}}, "simulated_growth": {"about": "Simulated every 25 °C. Growth is the metal's atoms a nm² in the last cycle, and counts from 0.15. It's unlimited, as in chemical vapour deposition, if it's over 30 or if a dose of the precursor by itself still deposits over a quarter as much after 200 to 1,900 s of it, on the shared steps, which lack any traps or routes that this cycle's add. That deposit may then still be changing, by tenfold or more. What one reactant deposits otherwise is named at about that share, and etching is a net loss of the metal. Such rates assume an endless supply of gas. Self-limited growth needn't be saturated, since the cycle may clear the residues that stop a reactant by itself. A window is where growth is self-limited, the metal's share of the deposit is within 9 at.% of the film's, the precursor doesn't go on depositing with its residues, and no foreign solid is named. One is named only if it's favoured at the end of every dose (in unlimited growth, of the precursor's), among the elements and the incomplete set of compounds, nearly all binary, that were calculated. The face also has to hold over one atom a nm² of each of its foreign elements, even if only in whole ligands, so a solid may be favoured within a window too. Of several, the one that gains most for each of its atoms is named, though another may be more stable. Wherever growth passed those tests as self-limited, up to five cycles were also run with the precursor's dose 100 times as long, and likewise with that of any co-reactant with Al or Zn. The precursor's part of a deposit is its metal, and that co-reactant's is all the rest. Unless that part was then under 4.5 atoms a nm², or under 7.5 times the usual growth, whole runs followed with the dose 10 and 100 times as long, and one that swings gives its mean. A rise from one length to the next is steep if each usual dose's length adds over 0.15 atoms a nm², and over a quarter of the usual growth. Growth doesn't count as self-limited where that part passes 45 atoms a nm² (80 for the precursor on a metal, with a co-reactant of Si or B, or with one of Al or Zn where the precursor alone deposits under 0.15) with or after a steep rise, even if it then levels off. Where the hundredfold dose gave under 45, but over 13.5 and over 22.5 times the usual growth, a dose 1,000 times as long was run too, which counts only if its own rise is steep. All those runs start from the clean face, which a longer dose can poison sooner, so a rise can be missed. The amounts are given up to 400 °C, and not for the further runs. All four functionals put every checked deposition from a halide, a carbonyl or RuO4 too far uphill, by about half of its enthalpy's mean size, so a lack of growth, or etching, may be false even where they agree.", "doubt": "On a nitride the model has only some of the states through which a real cycle may run, and the metal has to lose its halogens and organic ligands before it joins the film. That can decide the outcome, so a lack of growth may be false. Any metal from the precursor by itself grows at this compound face's rates, though it would soon cover the face, so such growth may be false. The precursor's carbon has no sink in the model's main runs, so any that stays shuts the face, and limits the growth by assumption. A lack of deposition by the precursor alone, or a window's upper end, is therefore no sign that it's stable. In the other limit, if its carbon can also become graphite with no barrier, which may be too easy, the precursor alone first goes on depositing at 475 °C in rev-vdW-DF2. Only bare C atoms and chains become graphite, so any other fragments can jam the face, and delay that by over 100 K. ", "rev-vdW-DF2": {"outcomes": {"50 to 300 °C": "no growth of TiN", "325 to 450 °C": "self-limited growth", "475 to 600 °C": "unlimited growth, with solid TiC favoured", "625 °C": "unlimited growth", "650 °C": "unlimited growth; the precursor by itself deposits more if its residues can form TiC"}, "°C": [100, 150, 200, 250, 300, 350, 400], "Ti in a cycle": [0, 0, 0, 0, 0.09, 0.4, 0.64], "N in a cycle": [0, 0, 0, 0, 0.09, 0.4, 0.64], "Ti from the precursor alone, with no sink for its carbon": [0, 0, 0, 0, 0, 0, 0.025], "Ti from the precursor alone, if its residues can form solids, and its carbon graphite, with no barrier": [0, 0, 0, 0, 0, 0, 0.025], "C left in broken ligands by its first dose": [3.9, 4.5, 4.6, 4.7, 4.6, 4.3, 3.8], "at_300_°C_where_the_cycles_give_no_growth": {"left_on_each_nm2": {"Ti(C6H6)(NH2)*": 1.6}, "most_limiting_step": "Ti(C6H6)(NH2)* → Ti(NH2)* + C6H6*, in the dose and purge of Ti(C6H6)2. Its barrier on the bare face is 1.83 eV. Made ten times faster both ways, it raises the growth a few cycles later from 0.09 to 0.36, the most of 33 tried that pile up no residue. Over the last 20 of 200 more cycles the mean growth is 0.36 with that haste, and 0.09 without."}}, "r²SCAN+rVV10": {"outcomes": {"50 to 275 °C": "no growth of TiN", "300 to 500 °C": "self-limited growth", "525 to 600 °C": "unlimited growth, with solid TiC favoured", "625 to 650 °C": "unlimited growth, with solid TiC favoured; the precursor by itself deposits more if its residues can form TiC"}, "°C": [100, 150, 200, 250, 300, 350, 400], "Ti in a cycle": [0, 0, 0, 0.0074, 0.22, 0.94, 1.4], "N in a cycle": [0, 0, 0, 0.0074, 0.22, 0.94, 1.4], "Ti from the precursor alone, with no sink for its carbon": [0, 0, 0, 0, 0, 0, 0], "Ti from the precursor alone, if its residues can form solids, and its carbon graphite, with no barrier": [0, 0, 0, 0, 0, 0, 0], "C left in broken ligands by its first dose": [9.6, 9.6, 9.6, 9.6, 9.6, 9.6, 8.4], "at_275_°C_where_the_cycles_give_no_growth": {"left_on_each_nm2": {"Ti(C6H6)(NH2)*": 2.5, "NH*": 1.5}, "most_limiting_step": "Ti(C6H6)(NH2)* → Ti(NH2)* + C6H6*, in the dose and purge of Ti(C6H6)2. Its barrier on the bare face is 1.80 eV. Made ten times faster both ways, it raises the growth a few cycles later from 0.046 to 0.37, the most of 28 tried that pile up no residue. Over the last 20 of 200 more cycles the mean growth is 0.37 with that haste, and 0.046 without."}}, "optB88-vdW": {"°C": [100, 150, 200, 250, 300, 350, 400], "Ti in a cycle": [0, 0, 0, 0.095, 0.93, 1.5, 1.4], "N in a cycle": [0, 0, 0, 0.095, 0.93, 1.5, 1.4], "Ti from the precursor alone, with no sink for its carbon": [0, 0, 0, 0, 0, 0, 0], "Ti from the precursor alone, if its residues can form solids, and its carbon graphite, with no barrier": [0, 0, 0, 0, 0, 0, 0], "C left in broken ligands by its first dose": [9.6, 9.6, 9.6, 9.6, 9.6, 9.1, 8.0], "at_250_°C_where_the_cycles_give_no_growth": {"left_on_each_nm2": {"Ti(C6H6)(NH2)*": 2.4, "NH*": 1.6}, "most_limiting_step": "Ti(C6H6)(NH2)* → Ti(NH2)* + C6H6*, in the dose and purge of Ti(C6H6)2. Its barrier on the bare face is 1.68 eV. Made ten times faster both ways, it raises the growth a few cycles later from 0.095 to 0.61, the most of 28 tried that pile up no residue. Over the last 20 of 200 more cycles the mean growth is 0.61 with that haste, and 0.095 without."}}, "RPBE": {"outcomes": {"50 to 650 °C": "no growth of TiN"}, "°C": [100, 150, 200, 250, 300, 350, 400], "Ti in a cycle": [0, 0, 0, 0, 0, 0, 0], "N in a cycle": [0, 0, 0, 0, 0, 0, 0], "Ti from the precursor alone, with no sink for its carbon": [0, 0, 0, 0, 0, 0, 0], "Ti from the precursor alone, if its residues can form solids, and its carbon graphite, with no barrier": [0, 0, 0, 0, 0, 0, 0], "C left in broken ligands by its first dose": [0, 0, 0, 0, 0, 0, 0], "at_400_°C_where_the_cycles_give_no_growth": {"left_on_each_nm2": {"NH*": 0.14}}}, "rev-vdW-DF2, if every adsorbate crowds every other": {"50 to 350 °C": "no growth of TiN", "375 to 450 °C": "self-limited growth", "475 to 575 °C": "unlimited growth, with solid TiC favoured", "600 to 650 °C": "unlimited growth"}}, "one_simulated_cycle": {"about": "Cycle 6 of rev-vdW-DF2's simulation at 375 °C, on each nm². Only the largest amounts are given.", "doses": [{"dose": "Ti(C6H6)2", "gases_given_off_less_taken_up": {"Ti(C6H6)2(g)": -0.58, "H2(g)": 0.34, "C6H6(g)": 0.07, "NH3(g)": 0.011}, "left_after_its_purge": {"Ti(cyclo[CCHCHCHCHCH])(C6H6)*": 0.61, "Ti*": 0.053}, "change_in_solids": {"TiN(s)": 0.046}}, {"dose": "N2H4", "gases_given_off_less_taken_up": {"NH3(g)": 6000000, "N2H4(g)": -4500000, "N2(g)": 1500000, "NHNH(g)": 7100, "C6H6(g)": 1.1, "H2(g)": 0.34}, "left_after_its_purge": {"Ti(C6H6)(NH2)*": 0.063}, "change_in_solids": {"TiN(s)": 0.54}}]}, "simulated_window_up_to_400_°C": {"rev-vdW-DF2": "325 to 400 °C", "r²SCAN+rVV10": "300 to 400 °C", "optB88-vdW": "275 to 400 °C", "RPBE": "none", "agreement": "The functionals disagree on whether there is one.", "rev-vdW-DF2, if every adsorbate crowds every other": "375 to 400 °C", "what the precursor's own deposition leaves of each window if its carbon can also become graphite with no barrier": {"rev-vdW-DF2": "325 to 400 °C", "r²SCAN+rVV10": "300 to 400 °C", "optB88-vdW": "275 to 400 °C"}, "caveat": "Within rev-vdW-DF2's window, a long dose of the precursor by itself favours solid TiC. It might go on decomposing on that solid, which the model can't show, so a real window may end far lower."}}